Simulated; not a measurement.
{"formula": "NaPb2NpBr8", "space_group": "P2/m", "property": "Mössbauer parameters", "of": {"nucleus": "237Np"}, "method": {"name": "r²SCAN", "program": "dft", "known_error": "In our tests its isomer shifts missed 6 measured ones by 6 mm/s on average, of a range of 92."}, "notes": ["The parameters are for atoms at rest. They are calculated with harder PAW data than usual. Velocities are for the γ ray of 59.54 keV. They are calculated without the U, on the structure and in the magnetic order that r²SCAN+U gave. The coupling is eQVzz, for the ground level's tabulated quadrupole moment Q of +3886 mb (Stone, IAEA, INDC(NDS)-0833, 2021).", "The isomer shift is against NpAl₂, from the density at the nucleus by a straight line that is fitted to the measured shifts of 6 sites. So few sites, of which only one is in a metal, make the known error itself unsure. The one of Np(VI) was missed by 16 mm/s when it was left out of the fit. We haven't compared this nucleus's calculated couplings with measured ones.", "Spin–orbit coupling is left out, which can move the gradients at and beside Pb and Np. In our tests it moved some heavy elements' by next to nothing, and Bi's in Bi₂Se₃ by over half.", "The gradients are those of the magnetic state, whose order, uneven filling of the orbitals or slight distortion can give a site a gradient or an asymmetry that the structure's symmetry forbids.", "The remaining notes are on the crystal's structure and ground state.", "The ground state's moments on neptunium are the spins alone, without the orbital moments that spin–orbit coupling brings. The real moments on neptunium, and their order, may be quite different, or they may vanish.", "With spin–orbit coupling a gap in r²SCAN+U is usually too narrow, so it needn't be nearer the real one than the gap without.", "r²SCAN+U can choose the wrong magnetic order, or give one to a crystal that really has none."], "caution": "The crystal's structure or ground state is in some doubt; see the notes after the results.", "structure": {"cell": {"a": 6.838, "b": 8.895, "c": 7.107, "beta": 90.44}, "sites": [["Na", "1a", 0, 0, 0], ["Pb", "2l", 0.5, 0.2402, 0.5], ["Np", "1b", 0, 0.5, 0], ["Br", "2m", 0.2554, 0, 0.6571], ["Br", "2n", 0.2415, 0.5, 0.6635], ["Br", "4o", 0.2413, 0.2569, 0.1483]], "relaxed_in": "r²SCAN+U (U = 1 eV on Np)", "starting_structure": "a calculated one from the Alexandria database"}, "values": {"sites": {"Np": {"isomer_shift_mm_per_s": 29, "quadrupole_coupling_mm_per_s": null}}}, "ground_state": {"method": "r²SCAN+U", "program": "dft", "energy_above_hull_meV_per_atom": 32, "magnetic_order": "ferromagnetic", "kind_of_order_is_decided_in_this_method": false}, "notes_on_the_results": {"notes": ["At Np the calculation gives a quadrupole coupling eQVzz of +14.83 mm/s, from Vzz = +7.58 at 46° to its shortest bond (to Br) and η = 0.41, with Vzz in 10²¹ V/m².", "No quadrupole coupling is given as a value, since the f shell may be partly filled, and this calculation can't be relied on for which of its orbitals are filled.", "No hyperfine field is given, since at Np it usually comes mostly from the 5f electrons' orbital moment, which needs spin–orbit coupling.", "The remaining notes are on the crystal's structure and ground state.", "The magnetic order is undecided, since the lowest states are too close to rank with confidence.", "The electrons with a U may settle in several states, and this is the lowest that a search found in this cell."]}, "run_times": {"this_property": ["r²SCAN single point (12 atoms, 24 k-points, spin-polarised): 84 s on 4 vCPUs (Intel Xeon).", "r²SCAN single point (12 atoms, 96 k-points, spin-polarised): 46 s on 16 vCPUs (Intel Xeon).", "r²SCAN single point with electric field gradients (12 atoms, 96 k-points, spin-polarised, 800 eV cutoff): 3.6 min on 16 vCPUs (Intel Xeon).", "Together these used 75 vCPU-minutes."]}}